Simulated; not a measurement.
{"formula": "HfWMn", "space_group": "Imma", "property": "magnetic moments under pressure", "method": {"name": "r²SCAN, from cells of slightly less and more volume with the shape and atoms relaxed, at 0 K", "program": "dft", "known_error": "In our tests of r²SCAN on three strongly magnetic metals, the net moment's fall with pressure was within 12% of the measured one in two of them, but three times too small in YFe₂, and in 29 crystals whose d ln m/d ln V was 1 or more, another meta-GGA found no magnetic order in half, and typically differed by a factor of two in the rest."}, "notes": ["r²SCAN can give V, Cr or Mn moments that are too large, or that the real metal lacks, and may then make it far too soft. In one test, on ten metals in which a third or more of the atoms were of those elements and had at least 1 μB, three bulk moduli were 24 to 43% below the measured ones, and the rest within 18%.", "The values leave out spin–orbit coupling.", "The remaining notes are on the crystal's structure and ground state.", "r²SCAN can give a metal moments that are too large, or that the real one lacks, and can choose the wrong order."], "values": {"log_moment_slope_with_log_volume": 2.28, "hydrostatic_bulk_modulus_GPa": 180}, "structure": {"cell": {"a": 5.226, "b": 5.178, "c": 7.305}, "sites": [["Hf", "4e", 0, 0.25, 0.624], ["W", "4a", 0, 0, 0], ["Mn", "4c", 0.25, 0.25, 0.25]], "relaxed_in": "r²SCAN", "starting_structure": "a calculated one from the Alexandria database"}, "ground_state": {"method": "r²SCAN", "program": "dft", "energy_above_hull_meV_per_atom": 64, "magnetic_order": "antiferromagnetic"}, "notes_on_the_results": {"notes": ["With 2% less and more volume (steps of 0.02 in ln V), and the shape and atoms relaxed, in the same magnetic order, the pressure changes by +3.77 and −3.45 GPa, which is a bulk modulus of 180 GPa. Each 1% of volume changes a by 0.36%, b by 0.23% and c by 0.42%.", "The integral of the spin density's size, which is 0.98 μB per atom, changes by −4.57% when squeezed and by +4.54% when stretched, so d ln m/d ln V is 2.28."]}, "run_times": {"this_property": ["r²SCAN relaxation in a fixed cell, 6 runs (12 atoms, 480 k-points, spin-polarised): from 33 s (1 step) to 88 s (2 steps) on 16 vCPUs, summing to 5.7 min."]}}